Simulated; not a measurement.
{"formula": "Ti3NbC2", "space_group": "R-3m", "property": "barrier to an atom's migration", "of": {"atom": "Ti", "mechanism": "vacancy", "path": "the easiest that leads in all three directions"}, "method": {"name": "r²SCAN in a supercell, on paths from nudged elastic bands in the learned potential PET-MAD", "program": "The DFT code, with UPET 0.3.1 and ASE 3.30 for the paths", "known_error": ""}, "notes": ["The barrier is the least energy, above the lowest form of one isolated vacancy, at which the hops that were found join into one network in three directions. The energy to make the vacancy, its binding to other defects, and zero-point motion are left out.", "The supercell has 48 atoms and repeats every 8.6 Å, with the crystal's lattice held. The vacancy is neutral, since the crystal is a metal.", "The potential's own figures and the size corrections come from structures that the learned potential PET-MAD relaxed and DFT didn't. The potential was trained on r²SCAN.", "Only hops between Ti's own sites were tried, though in an alloy a path through another element's may be lower.", "Each energy has its own size correction, for the strain between the defect and its periodic copies, which the potential finds in a cell of 288 atoms.", "The search follows a limited number of forms and hops, and can miss a lower path.", "Fixed settings of the search for hops, unless a run says otherwise: BFGS relaxes the defect's forms to 0.015 eV/Å or for 150 steps, whichever comes first. Each hop is first relaxed halfway along, in up to 5 of the roomiest ways past the atoms in between. Only hops that may bear on a barrier, and a few more, get a band, by one of those ways. Another way gets one only if its middle lies below that band's top, so a lower way can be missed. A band starts with 5 to 9 images between its ends, and has springs of 1 eV/Å² and the improved tangent. FIRE moves it to 0.3 eV/Å or for 25 steps, and then, with its top image climbing and looser limits for the others, to 0.04 eV/Å or for 80 steps. A band that passes a resting place is split there. A top image that hasn't settled is then moved on its own, by BFGS. A hop is given up if its ends relax to other places, if over 0.12 eV/Å is left on its top image, or if an atom jumps over 2.2 Å between images. In a larger cell BFGS relaxes each form and saddle to 0.01 eV/Å or for 110 steps, with a saddle kept from moving along its unstable mode, or along its band if none is found. It counts as lost there if its fastest atom's distance to one of its 4 nearest neighbours changes by over 0.3 Å. Any band still running 120 minutes into the search is stopped, and so is any relaxation at 180 minutes.", "Fixed settings of the denser bands in PET-MAD: up to 12 hops that still have no saddle, and may decide the easiest path or the barrier that was asked for, get such bands from two starts, and keep the lower. Those have 7 to 35 images between their ends, whatever number the run has set, and springs of 5 eV/Å². FIRE moves them whole for up to 250 steps, and only then do their top images climb, by BFGS. They are given up 220 minutes into the search, and in this potential the search's other two limits on time are 180 minutes longer than usual.", "Fixed settings of DFT's correction of a hop: it takes up to 10 quasi-Newton steps, which start from the potential's force constants and move no atom over 0.2 Å. They end once the next is predicted to change the energy by under 0.02 eV, or 0.06 after the last that is allowed, and that change is added. A saddle whose first forces reach 0.15 eV/Å (rms) is also tested by a step off it, if any step is left."], "structure": {"cell": {"a": 6.197, "c": 14.549}, "sites": [["Ti", "18h", 0.1658, 0.8342, 0.0784], ["Nb", "6c", 0, 0, 0.2522], ["C", "3a", 0, 0, 0], ["C", "9e", 0.5, 0, 0]], "relaxed_in": "r²SCAN", "starting_structure": "a calculated one from the Alexandria database"}, "values": {"barrier_in_all_three_directions_eV": 2.63, "hops_calculated_in_DFT": [{"between": "two Ti sites", "length_Å": 3.14, "direction": "along ⟨−1 1 1⟩", "saddle_above_the_lowest_form_eV": 2.61}, {"between": "two Ti sites", "length_Å": 2.89, "direction": "along ⟨−1 1 1⟩", "saddle_above_the_lowest_form_eV": 2.63}], "neighbours_of_the_moving_atom": {"at_the_limiting_saddle": "2 C at 1.93 Å, 2 more C at 2.52 Å and 2 Nb at 2.75 Å", "nearest_other_atom_there": "Ti at 2.71 Å", "nearest_C_there_had_they_not_moved": "1.53 to 1.57 Å", "nearest_C_when_it_is_on_its_lattice_site": "3 at 2.12 Å"}, "size_correction_in_the_barrier_eV": -0.13, "by_the_learned_potential_alone": {"barrier_in_all_three_directions_eV": 2.97, "energies_along_the_limiting_hop_without_size_correction_eV": [0.0, 0.69, 2.42, 3.09, 2.34, 0.67, 0.02], "limiting_hop_bows_by_Å": 0.0}}, "ground_state": {"method": "r²SCAN", "program": "dft", "energy_above_hull_meV_per_atom": 79, "magnetic_order": "none"}, "notes_on_the_results": {"notes": ["On the potential's vacancy and saddle, r²SCAN found forces of 0.18 eV/Å (rms). Relaxing them in r²SCAN moved atoms by up to 0.04 Å. That took 1 step for the vacancy and 1 step for the saddle.", "Of 8 candidate hops, the potential has a finished band for 4. The search dropped 4 of the 8 beforehand, for lying over about 5 eV halfway or for sliding to another resting place. With no correction for the cell's size, it has the limiting hop's top at 3.09 eV. The lowest hops that this calculation left to the potential are one of 3.11 Å along a, with its top at 2.73 eV; one of 3.08 Å along a, at 2.88 eV.", "The easiest path, which crosses the crystal in the ab plane, takes 2.56 eV, by a calculation that rests partly on structures which only the potential relaxed.", "In the supercell the potential has 2.88 eV for the saddle that limits its own easiest path, and on the same structures, with no atom moved, a second potential, PET-OMat, has 2.54 eV."]}, "run_times": {"this_property": ["The learned potential PET-MAD, relaxations and nudged elastic bands for a vacancy's hops, then single points of the smaller cell in PET-OMat (47 atoms, at least 4 paths, minima and saddles relaxed again with 287 atoms): 1.7 min on 16 vCPUs (AMD EPYC).", "The learned potential PET-MAD, finite-difference Hessian to precondition DFT's steps, 3 runs (47 atoms): 29 to 42 s each on 4 vCPUs, summing to 1.7 min.", "r²SCAN single point, 8 runs (47 atoms, 108 k-points): 53 to 90 s each on 16 vCPUs (AMD EPYC), summing to 8.9 min.", "Together these used 2.9 vCPU-hours."]}}